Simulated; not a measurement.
{"formula": "Cs2Au2SnS4", "space_group": "Fddd", "property": "Seebeck coefficient against doping and temperature", "of": {"carriers": "holes"}, "method": {"name": "Boltzmann equation at a constant relaxation time, on r²SCAN's bands with spin–orbit coupling and without rVV10", "program": "The DFT code and BoltzTraP2 26.3.1", "known_error": "In our only tests with gaps over 1 eV in r²SCAN, on three oxides and TiCoSb, whose gaps reach 2.2 eV, it fell short of all 14 measured coefficients, typically by a third. Our checks add no k-points between the lines that a note describes, so a value can occasionally be off by several times what they show, above all where many bands cross near an edge, as in a supercell."}, "notes": ["Each mass is that of one parabolic band with as many holes and the same conductivity or Seebeck coefficient.", "The values without an axis are for grains of all orientations side by side.", "While one sign of carrier conducts, the coefficient depends on how the relaxation time changes with energy, and not on its length. The second set of values has scattering in proportion to the density of states, which in doped crystals missed measurements by more, nearly always falling short, and sometimes had the wrong sign.", "The highest power factor is sought among the dopings of 10¹⁷ to 10²¹ per cm³ that give the coefficient the carriers' own sign, and leave the Fermi level within 0.5 eV of the gap.", "Doping only moves the Fermi level in the static crystal's bands, which is crude at 10²¹ per cm³. Phonon drag and polarons are left out, and whether the crystal can be so doped or so heated isn't calculated.", "The remaining notes are on the crystal's structure and ground state.", "The gap in r²SCAN+rVV10 is typically 20 to 30% too narrow, by our tests.", "With spin–orbit coupling a gap in r²SCAN+rVV10 is usually too narrow, so it needn't be nearer the real one than the gap without."], "values": {"net_doping_per_cm3": [1e+18, 1e+19, 1e+20, 1e+21], "seebeck_coefficient_microvolt_per_K": {"300 K": [674, 475, 280, 104], "600 K": [740, 541, 343, 146], "900 K": [771, 573, 374, 175]}, "seebeck_coefficient_with_scattering_by_density_of_states_microvolt_per_K": {"300 K": [618, 421, 229, 69], "600 K": [704, 506, 309, 121], "900 K": [746, 547, 349, 154]}, "seebeck_coefficient_by_axis_microvolt_per_K": {"a": {"300 K": [682, 484, 288, 108], "600 K": [748, 550, 352, 156], "900 K": [787, 589, 390, 195]}, "b": {"300 K": [685, 487, 290, 102], "600 K": [740, 542, 343, 144], "900 K": [766, 568, 369, 168]}, "c": {"300 K": [664, 466, 272, 103], "600 K": [733, 535, 337, 140], "900 K": [760, 561, 362, 161]}}, "conductivity_over_relaxation_time_1e18_per_ohm_m_s": {"300 K": [0.01, 0.1, 1.0, 8.6], "600 K": [0.0078, 0.077, 0.76, 6.7], "900 K": [0.0059, 0.059, 0.58, 5.1]}, "conductivity_over_relaxation_time_by_axis_1e18_per_ohm_m_s": {"a": {"300 K": [0.01, 0.1, 1.0, 9.2], "600 K": [0.0082, 0.082, 0.81, 7.3], "900 K": [0.0066, 0.066, 0.65, 5.9]}, "b": {"300 K": [0.0056, 0.056, 0.55, 4.9], "600 K": [0.0043, 0.043, 0.42, 3.7], "900 K": [0.0032, 0.032, 0.32, 2.8]}, "c": {"300 K": [0.015, 0.15, 1.5, 12], "600 K": [0.011, 0.11, 1.1, 9.0], "900 K": [0.0078, 0.078, 0.77, 6.7]}}, "fermi_level_below_the_valence_band_top_eV": {"300 K": [-0.14, -0.08, -0.02, 0.07], "600 K": [-0.34, -0.22, -0.1, 0.04], "900 K": [-0.56, -0.38, -0.2, 0.0]}, "conductivity_mass_in_electron_masses": {"300 K": [2.7, 2.7, 2.8, 3.3], "600 K": [3.6, 3.6, 3.7, 4.2], "900 K": [4.8, 4.8, 4.9, 5.5]}, "seebeck_mass_in_electron_masses": {"300 K": [4.0, 4.0, 4.0, 3.8], "600 K": [3.4, 3.4, 3.3, 3.0], "900 K": [2.9, 2.9, 2.8, 2.6]}, "highest_power_factor_over_relaxation_time_1e10_W_per_m_K2_s": {"300 K": 11, "600 K": 15, "900 K": 16}, "doping_at_that_power_factor_per_cm3": {"300 K": 4e+20, "600 K": 6e+20, "900 K": 8e+20}, "seebeck_coefficient_at_that_power_factor_microvolt_per_K": {"300 K": 162, "600 K": 189, "900 K": 195}, "gap_of_these_bands_eV": 2.2}, "structure": {"origin_choice": 2, "cell": {"a": 6.146, "b": 14.191, "c": 24.404}, "sites": [["Cs", "16g", 0.125, 0.125, 0.3075], ["Au", "16g", 0.125, 0.125, 0.5605], ["Sn", "8a", 0.125, 0.125, 0.125], ["S", "32h", 0.0851, 0.2719, 0.4344]], "relaxed_in": "r²SCAN+rVV10", "starting_structure": "a measured one from the Crystallography Open Database"}, "ground_state": {"method": "r²SCAN+rVV10", "program": "dft", "energy_above_hull_meV_per_atom": 0, "magnetic_order": "none"}, "notes_on_the_results": {"notes": ["The bands have a gap of 2.20 eV, against a gap of 2.35 eV without spin–orbit coupling.", "The sums count the calculated bands' states within 1.2 eV of the band edges, with BoltzTraP2's limit on the Fermi function's argument (fd._FD_XMAX) set to 60. For the second set, our script finds the mean squared velocity at each energy in bins of 0.005 meV, on up to eight randomly shifted k-meshes.", "BoltzTraP2 interpolated the bands from 518 k-points that symmetry leaves distinct, and misses further points near the edges by about 1 meV. The crystal's lattice planes lie up to 12.2 Å apart, so each k-point near a band edge was put on a line of 16 across the zone, at right angles to those planes. As a check, the sums were repeated with lines of half as many, and with a Fourier series that is smoother from one line to the next, each time with other random shifts. That changes the given tables of Seebeck coefficients and conductivities by 1% or less, with a coefficient's size taken as at least 86 μV/K and at most 500."]}, "run_times": {"this_property": ["r²SCAN single point, 2 runs (18 atoms): 16 s (20 k-points) and 30 s (80 k-points) on 4 vCPUs (AMD EPYC).", "r²SCAN single point with band energies, 2 runs (18 atoms, 20 k-points): 12 s (bands at 27 k-points) and 20 s (bands at 45 k-points) on 16 vCPUs (AMD EPYC).", "r²SCAN single point with band energies (18 atoms, 20 k-points, bands at 15 k-points): 16 s on 4 vCPUs (AMD EPYC).", "r²SCAN+SOC single point with band energies, 3 runs (18 atoms, 20 k-points): from 19 s (bands at 25 k-points) to 83 s (bands at 113 k-points) on 16 vCPUs (AMD EPYC), summing to 2.1 min.", "r²SCAN+SOC single point with band energies, 2 runs (18 atoms, 20 k-points): 2.0 min (bands at 197 k-points) and 5.9 min (bands at 198 k-points) on 16 vCPUs (Intel Xeon).", "BoltzTraP2, band interpolation and Boltzmann transport, 3 runs (18 atoms, 16 bands): from 28 s (282 irreducible k-points) to 32 s (518 irreducible k-points) on 4 vCPUs (Intel Xeon), summing to 90 s.", "Together these used 3.0 vCPU-hours."]}}